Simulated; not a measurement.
{"material": "Si/Si₀.₆₈₇₅Ge₀.₃₁₂₅ on Si(001)", "family": "junctions of silicon, germanium and tin", "design": {"substrate": "Si", "face": "001", "first": "Si", "second": "Si0.6875Ge0.3125"}, "junction": "Si/Si₀.₆₈₇₅Ge₀.₃₁₂₅ on Si(001)", "substrate": "Si", "face": "001", "method": "VASP. Each layer is strained to the substrate's lattice and relaxed in r²SCAN+rVV10. Its band edges are HSE06's, plus the shift that spin–orbit coupling gives the valence edge in r²SCAN. A superlattice of the two, relaxed in r²SCAN, lines them up. An alloy's conduction edge is the centre of its lowest unfolded valley. Its valence edge comes from the centre of its cell's three top levels, split again by the standard three-band formula, with its parents' calculated splitting under this strain and the cell's own strength of spin–orbit coupling.", "check_against_measurements": {"summary": "Against 19 measured junctions on (001), the barrier for holes missed by 0.10 eV on average, which passed narrowly. Most were measured by only one laboratory each, 17 have pure silicon as one side, and only three differ in tin, by up to 10%. The four barriers for electrons all join silicon to alloys with at most 35% germanium, so those in germanium-rich or tin alloys are unchecked, as are junctions of germanium with its tin alloys, the (110) face and the gaps.", "properties": {"barrier for holes": {"bar": "met", "least_change_taken_as_resolved": "0.2 eV"}, "barrier for electrons": {"bar": "missed, with only four measured junctions against the six needed, though those were 0.05 eV off on average", "least_change_taken_as_resolved": "0.2 eV"}}}, "limits": "The atoms are at rest and the interfaces abrupt. Each layer is taken as coherent and uniform, whether or not it could be grown so. This method's gaps are mostly too small, by up to about 0.3 eV in cubic III–V compounds, 0.5 in cubic II–VI ones and 0.9 in ZnO, so it can close a narrow gap that is really open. Against the centre of the top levels in cells of 256 atoms, in r²SCAN without spin–orbit coupling, an alloy's valence edge was mostly within 0.04 eV, but up to 0.12 too low in alloys of very unlike anions, whose highest, partly localised level lay up to 0.18 above it. The small cell also mixes the valleys, so the conduction edge can lie 0.3 eV above the cell's lowest level, and is then uncertain by about 0.1.", "definition": "A barrier is the step in energy that a carrier meets in passing from the first layer into the second, as the mean of the superlattice's two interfaces. For electrons it is the second layer's conduction edge less the first's, and for holes the first layer's valence edge less the second's.", "barriers_eV": {"HSE06": {"electrons": 0.099, "holes": -0.297}, "HSE06 with spin–orbit coupling": {"electrons": 0.099, "holes": -0.326}}, "alignment_as_calculated": "of type II, with electrons in the first layer and holes in the second, whose edges lie 0.80 eV apart, though its smaller barrier is near enough to zero for the method's error to change the type", "first_layer": {"material": "Si", "cell": "four atoms", "unstrained_a_by_Vegards_law_A": 5.432, "mean_strain_in_plane_percent": 0.0, "strain_along_growth_axis_percent": 0.0, "mean_tensile_stress_in_plane_GPa": 0.0, "mean_bond_lengths_A": {"Si–Si": 2.352}, "band_gap_eV": {"HSE06": 1.138, "HSE06 with spin–orbit coupling": 1.123}, "HSE06_valleys_above_conduction_edge_eV": {"Δ": [-0.0, -0.0, 0.0], "X": [0.15, 0.15, 0.15], "L": [1.1, 1.1, 1.1, 1.1], "Γ": [2.18]}, "r2SCAN_splitting_of_top_two_valence_bands_eV": 0.0, "structure_before_relaxing": {"cell_A": [[3.841, 0.0, 0.0], [0.0, 3.841, 0.0], [0.0, 0.0, 5.432]], "symbols": ["Si", "Si", "Si", "Si"], "positions_A": [[0.0, 0.0, 0.679], [1.92, 0.0, 2.037], [1.92, 1.92, 3.395], [0.0, 1.92, 4.753]]}, "structure_after_relaxing": {"cell_A": [[3.841, 0.0, 0.0], [0.0, 3.841, 0.0], [0.0, 0.0, 5.432]], "symbols": ["Si", "Si", "Si", "Si"], "positions_A": [[0.0, 0.0, 0.679], [1.92, 0.0, 2.037], [1.92, 1.92, 3.395], [0.0, 1.92, 4.753]]}}, "second_layer": {"material": "Si0.6875Ge0.3125", "cell": "one special quasirandom structure of 32 atoms", "unstrained_a_by_Vegards_law_A": 5.5, "mean_strain_in_plane_percent": -1.24, "strain_along_growth_axis_percent": 0.69, "mean_tensile_stress_in_plane_GPa": -2.0, "mean_bond_lengths_A": {"Ge–Ge": 2.417, "Si–Ge": 2.381, "Si–Si": 2.345}, "band_gap_eV": {"HSE06": 0.94, "HSE06 with spin–orbit coupling": 0.896}, "HSE06_valleys_above_conduction_edge_eV": {"Δ": [0.0, 0.0, 0.15], "X": [0.12, 0.11, 0.25], "L": [0.8, 0.81, 0.81, 0.8], "Γ": [2.15]}, "splitting_of_top_two_valence_bands_from_its_parents_under_this_strain_eV": 0.064, "small_cells_own_highest_level_above_the_valence_edge_eV": -0.001, "structure_before_relaxing": {"cell_A": [[7.682, 0.0, 0.0], [0.0, 7.682, 0.0], [0.0, 0.0, 11.129]], "symbols": ["Si", "Si", "Ge", "Si", "Ge", "Si", "Si", "Si", "Si", "Si", "Si", "Si", "Si", "Ge", "Si", "Si", "Ge", "Si", "Ge", "Si", "Si", "Si", "Si", "Si", "Si", "Ge", "Ge", "Ge", "Ge", "Ge", "Si", "Si"], "positions_A": [[0.0, 0.0, 0.696], [1.92, 0.0, 2.087], [1.92, 1.92, 3.478], [0.0, 1.92, 4.869], [0.0, 0.0, 6.26], [1.92, 0.0, 7.651], [1.92, 1.92, 9.043], [0.0, 1.92, 10.434], [0.0, 3.841, 0.696], [1.92, 3.841, 2.087], [1.92, 5.762, 3.478], [0.0, 5.762, 4.869], [0.0, 3.841, 6.26], [1.92, 3.841, 7.651], [1.92, 5.762, 9.043], [0.0, 5.762, 10.434], [3.841, 0.0, 0.696], [5.762, 0.0, 2.087], [5.762, 1.92, 3.478], [3.841, 1.92, 4.869], [3.841, 0.0, 6.26], [5.762, 0.0, 7.651], [5.762, 1.92, 9.043], [3.841, 1.92, 10.434], [3.841, 3.841, 0.696], [5.762, 3.841, 2.087], [5.762, 5.762, 3.478], [3.841, 5.762, 4.869], [3.841, 3.841, 6.26], [5.762, 3.841, 7.651], [5.762, 5.762, 9.043], [3.841, 5.762, 10.434]]}, "structure_after_relaxing": {"cell_A": [[7.682, 0.0, 0.0], [0.0, 7.682, 0.0], [0.0, 0.0, 11.075]], "symbols": ["Si", "Si", "Ge", "Si", "Ge", "Si", "Si", "Si", "Si", "Si", "Si", "Si", "Si", "Ge", "Si", "Si", "Ge", "Si", "Ge", "Si", "Si", "Si", "Si", "Si", "Si", "Ge", "Ge", "Ge", "Ge", "Ge", "Si", "Si"], "positions_A": [[0.004, 0.001, 0.683], [1.889, -0.02, 2.068], [1.917, 1.92, 3.451], [0.005, 1.936, 4.865], [0.007, -0.003, 6.252], [1.94, 0.004, 7.65], [1.914, 1.896, 9.023], [0.007, 1.907, 10.388], [0.027, 3.84, 0.651], [1.919, 3.86, 2.045], [1.892, 5.761, 3.428], [0.029, 5.745, 4.845], [0.005, 3.844, 6.205], [1.888, 3.838, 7.645], [1.917, 5.787, 9.018], [0.003, 5.776, 10.384], [3.837, -0.004, 0.689], [5.793, 0.004, 2.048], [5.765, 1.894, 3.474], [3.836, 1.886, 4.861], [3.834, 0.021, 6.273], [5.742, 0.0, 7.646], [5.768, 1.901, 9.028], [3.833, 1.936, 10.369], [3.811, 3.844, 0.655], [5.76, 3.836, 2.023], [5.791, 5.785, 3.45], [3.811, 5.799, 4.839], [3.839, 3.821, 6.224], [5.796, 3.842, 7.639], [5.765, 5.783, 9.023], [3.837, 5.745, 10.363]]}}, "superlattice_before_relaxing": {"cell_A": [[7.682, 0.0, 0.0], [0.0, 7.682, 0.0], [0.0, 0.0, 32.909]], "symbols": ["Si", "Si", "Si", "Si", "Si", "Si", "Si", "Si", "Si", "Si", "Si", "Si", "Si", "Si", "Si", "Si", "Si", "Si", "Si", "Si", "Si", "Si", "Si", "Si", "Si", "Si", "Si", "Si", "Si", "Si", "Si", "Si", "Si", "Si", "Si", "Si", "Si", "Si", "Si", "Si", "Si", "Si", "Si", "Si", "Si", "Si", "Si", "Si", "Si", "Si", "Ge", "Si", "Ge", "Si", "Si", "Si", "Si", "Si", "Si", "Si", "Si", "Ge", "Si", "Si", "Ge", "Si", "Ge", "Si", "Si", "Si", "Si", "Si", "Si", "Ge", "Ge", "Ge", "Ge", "Ge", "Si", "Si", "Si", "Si", "Ge", "Si", "Si", "Si", "Si", "Si", "Ge", "Si", "Ge", "Si", "Si", "Ge", "Ge", "Ge"], "positions_A": [[0.0, 0.0, 0.679], [1.92, 0.0, 2.037], [1.92, 1.92, 3.395], [0.0, 1.92, 4.753], [0.0, 0.0, 6.111], [1.92, 0.0, 7.469], [1.92, 1.92, 8.827], [0.0, 1.92, 10.185], [0.0, 0.0, 11.543], [1.92, 0.0, 12.901], [1.92, 1.92, 14.259], [0.0, 1.92, 15.617], [0.0, 3.841, 0.679], [1.92, 3.841, 2.037], [1.92, 5.762, 3.395], [0.0, 5.762, 4.753], [0.0, 3.841, 6.111], [1.92, 3.841, 7.469], [1.92, 5.762, 8.827], [0.0, 5.762, 10.185], [0.0, 3.841, 11.543], [1.92, 3.841, 12.901], [1.92, 5.762, 14.259], [0.0, 5.762, 15.617], [3.841, 0.0, 0.679], [5.762, 0.0, 2.037], [5.762, 1.92, 3.395], [3.841, 1.92, 4.753], [3.841, 0.0, 6.111], [5.762, 0.0, 7.469], [5.762, 1.92, 8.827], [3.841, 1.92, 10.185], [3.841, 0.0, 11.543], [5.762, 0.0, 12.901], [5.762, 1.92, 14.259], [3.841, 1.92, 15.617], [3.841, 3.841, 0.679], [5.762, 3.841, 2.037], [5.762, 5.762, 3.395], [3.841, 5.762, 4.753], [3.841, 3.841, 6.111], [5.762, 3.841, 7.469], [5.762, 5.762, 8.827], [3.841, 5.762, 10.185], [3.841, 3.841, 11.543], [5.762, 3.841, 12.901], [5.762, 5.762, 14.259], [3.841, 5.762, 15.617], [0.004, 0.001, 16.979], [1.889, 7.662, 18.364], [1.917, 1.92, 19.747], [0.005, 1.936, 21.161], [0.007, 7.679, 22.548], [1.94, 0.004, 23.946], [1.914, 1.896, 25.319], [0.007, 1.907, 26.684], [0.027, 3.84, 16.947], [1.919, 3.86, 18.341], [1.892, 5.761, 19.724], [0.029, 5.745, 21.141], [0.005, 3.844, 22.501], [1.888, 3.838, 23.941], [1.917, 5.787, 25.314], [0.003, 5.776, 26.68], [3.837, 7.678, 16.985], [5.793, 0.004, 18.344], [5.765, 1.894, 19.77], [3.836, 1.886, 21.157], [3.834, 0.021, 22.569], [5.742, 0.0, 23.942], [5.768, 1.901, 25.324], [3.833, 1.936, 26.665], [3.811, 3.844, 16.951], [5.76, 3.836, 18.319], [5.791, 5.785, 19.746], [3.811, 5.799, 21.135], [3.839, 3.821, 22.52], [5.796, 3.842, 23.935], [5.765, 5.783, 25.319], [3.837, 5.745, 26.659], [0.004, 0.001, 28.054], [1.889, 7.662, 29.439], [1.917, 1.92, 30.822], [0.005, 1.936, 32.236], [0.027, 3.84, 28.023], [1.919, 3.86, 29.417], [1.892, 5.761, 30.8], [0.029, 5.745, 32.216], [3.837, 7.678, 28.06], [5.793, 0.004, 29.419], [5.765, 1.894, 30.845], [3.836, 1.886, 32.232], [3.811, 3.844, 28.027], [5.76, 3.836, 29.395], [5.791, 5.785, 30.821], [3.811, 5.799, 32.21]]}, "superlattice_after_relaxing": {"cell_A": [[7.682, 0.0, 0.0], [0.0, 7.682, 0.0], [0.0, 0.0, 32.909]], "symbols": ["Si", "Si", "Si", "Si", "Si", "Si", "Si", "Si", "Si", "Si", "Si", "Si", "Si", "Si", "Si", "Si", "Si", "Si", "Si", "Si", "Si", "Si", "Si", "Si", "Si", "Si", "Si", "Si", "Si", "Si", "Si", "Si", "Si", "Si", "Si", "Si", "Si", "Si", "Si", "Si", "Si", "Si", "Si", "Si", "Si", "Si", "Si", "Si", "Si", "Si", "Ge", "Si", "Ge", "Si", "Si", "Si", "Si", "Si", "Si", "Si", "Si", "Ge", "Si", "Si", "Ge", "Si", "Ge", "Si", "Si", "Si", "Si", "Si", "Si", "Ge", "Ge", "Ge", "Ge", "Ge", "Si", "Si", "Si", "Si", "Ge", "Si", "Si", "Si", "Si", "Si", "Ge", "Si", "Ge", "Si", "Si", "Ge", "Ge", "Ge"], "positions_A": [[0.011, -0.003, 0.675], [1.915, 0.004, 2.052], [1.918, 1.922, 3.405], [-0.002, 1.92, 4.757], [-0.001, -0.001, 6.111], [1.921, -0.0, 7.466], [1.921, 1.92, 8.823], [-0.001, 1.919, 10.178], [-0.003, -0.0, 11.535], [1.92, -0.001, 12.885], [1.918, 1.919, 14.237], [0.01, 1.92, 15.607], [0.006, 3.844, 0.681], [1.92, 3.837, 2.045], [1.921, 5.76, 3.399], [-0.001, 5.762, 4.753], [-0.001, 3.842, 6.111], [1.921, 3.841, 7.466], [1.921, 5.761, 8.824], [-0.001, 5.762, 10.178], [-0.001, 3.84, 11.532], [1.918, 3.841, 12.887], [1.916, 5.762, 14.24], [0.005, 5.761, 15.61], [3.831, 0.021, 0.697], [5.768, -0.001, 2.032], [5.765, 1.92, 3.392], [3.844, 1.921, 4.752], [3.842, -0.0, 6.109], [5.761, -0.001, 7.467], [5.761, 1.92, 8.822], [3.842, 1.92, 10.18], [3.843, -0.001, 11.536], [5.762, 0.001, 12.899], [5.763, 1.924, 14.256], [3.83, 1.938, 15.597], [3.837, 3.823, 0.69], [5.763, 3.843, 2.034], [5.762, 5.762, 3.394], [3.842, 5.761, 4.753], [3.842, 3.841, 6.11], [5.761, 3.841, 7.467], [5.761, 5.761, 8.823], [3.842, 5.761, 10.18], [3.842, 3.84, 11.536], [5.764, 3.839, 12.891], [5.765, 5.757, 14.25], [3.836, 5.743, 15.59], [0.006, 0.002, 16.969], [1.885, 7.663, 18.365], [1.916, 1.918, 19.753], [0.005, 1.935, 21.167], [0.007, 7.679, 22.554], [1.94, 0.004, 23.951], [1.914, 1.895, 25.324], [0.007, 1.905, 26.687], [0.029, 3.839, 16.962], [1.92, 3.86, 18.352], [1.891, 5.763, 19.729], [0.029, 5.747, 21.145], [0.005, 3.844, 22.504], [1.887, 3.838, 23.946], [1.917, 5.788, 25.319], [0.003, 5.778, 26.682], [3.836, 7.678, 16.989], [5.797, 0.005, 18.343], [5.766, 1.892, 19.775], [3.836, 1.884, 21.162], [3.834, 0.022, 22.575], [5.742, 0.001, 23.947], [5.768, 1.9, 25.329], [3.833, 1.936, 26.668], [3.809, 3.844, 16.961], [5.759, 3.835, 18.328], [5.793, 5.788, 19.749], [3.811, 5.803, 21.138], [3.838, 3.821, 22.524], [5.796, 3.842, 23.94], [5.765, 5.784, 25.323], [3.837, 5.746, 26.662], [0.004, 0.0, 28.062], [1.891, 7.663, 29.447], [1.916, 1.927, 30.825], [0.007, 1.924, 32.245], [0.028, 3.841, 28.018], [1.916, 3.86, 29.412], [1.89, 5.754, 30.8], [0.031, 5.757, 32.224], [3.837, 7.679, 28.065], [5.791, 0.004, 29.427], [5.766, 1.901, 30.849], [3.835, 1.919, 32.237], [3.811, 3.844, 28.027], [5.764, 3.835, 29.39], [5.794, 5.779, 30.823], [3.81, 5.766, 32.213]]}, "run_times": ["r²SCAN+rVV10 relaxation of a strained layer in VASP, 2 runs (4 to 32 atoms): 43 to 845 s each on 16 vCPUs (AMD EPYC).", "r²SCAN and HSE06 levels of a strained layer in VASP, 2 runs (4 to 32 atoms): 32 to 1,173 s each on 16 vCPUs (AMD EPYC, Intel Xeon).", "r²SCAN levels of a strained layer, without and with spin–orbit coupling, in VASP, 2 runs (4 to 32 atoms): 29 to 397 s each on 16 vCPUs (Intel Xeon).", "r²SCAN relaxation of the superlattice in VASP (96 atoms): 431 s on 60 vCPUs (Intel Xeon)."]}